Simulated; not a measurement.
{"subject": "Diffusion of one Mo adatom at a B step (with a triangular microfacet) of fcc Co(111)", "series": ["Adatoms at a B step (with a triangular microfacet) of fcc Co(111), in which the adatom changes", "Mo adatoms at a B step (with a triangular microfacet) of metals' close-packed faces, in which the substrate's metal changes"], "substrate": "The cell has Co₉₆ and one adatom, in 10.06 × 11.80 Å at 90°, and is 24.5 Å high. It was cut from the fcc crystal (a = 3.557 Å in RPBE), with close-packed rows along x, and its lowest 48 atoms are held. The slab is the vicinal (3 3 2) face, whose straight steps have no kinks and lie only five or six rows apart. In RPBE the slab's moments of over 0.3 μB are all parallel. The clean slab was relaxed in each semilocal method, also from one random shake, which found nothing lower by over 0.02 eV. No other reconstruction was tried, whatever the real face does.", "method": {"RPBE": "Plane-wave PAW in the DFT code, with a cutoff of 420 eV (the middle of a smooth one), 3 × 3 k-points centred on Γ, Gaussian smearing of 0.15 eV extrapolated to zero, and a dipole correction. Spin is collinear, with a free moment. Each site and saddle is converged to 0.03 eV/Å on DFT's own forces, and each saddle's DFT curvature along its path is negative or nearly zero, unless a doubt says otherwise. Forces had an SCF tolerance of 1e-6 eV an atom, which is looser than the default. Each energy had the default, and the program's search for lower electronic states. In a magnetic slab that search keeps the order of the slab's moments.", "r²SCAN+rVV10": "Converged in the same way at its own lattice constant (-1.5%), with a cutoff of 510 eV. Its points began at RPBE's, and it had no search of its own for other sites or paths.", "search": "The learned potential PET-OMat-S v1.0.0, corrected to this case's 91 RPBE points, proposed the structures. From 17 unlike places it found 8 sites and traced 13 paths between sites, and 2 exchanges with one surface atom, of which DFT followed the lowest if it came within about 0.6 eV of the hops. Every energy here is DFT's, but which sites a saddle joins, and the stability of each point in other directions, rest on that corrected potential.", "left_out": "The energies have no zero-point or thermal part, and no spin–orbit coupling. The cell is neutral, and the surface has no defects but those named."}, "known_errors": ["Against 5 measured barriers along steps, r²SCAN+rVV10's median error is 35% (0.27 eV), and against 10 measured Ehrlich–Schwoebel barriers it is 0.15 eV (120% of their mean size), with 0.68 eV the worst. PBEsol's are 39% and 136%, and RPBE's 30% and 98%. Always guessing the median measured value would err by 18% and 0.05 eV (44%), so both miss our marks. It was noticed afterwards that one measured descent probably counts from a trap at the step's brink. Counted so, r²SCAN+rVV10's median error falls to 0.10 eV (85%), which still misses. Real steps have kinks, at which descent can be easier. On flat faces, mostly of metals, r²SCAN+rVV10's barriers have a median error of 26% against 87 measurements, which misses our mark of 20%.", "Against 26 measured adsorption energies of metal atoms, nearly all on metals, r²SCAN+rVV10's median error is 26% (0.53 eV; always guessing the measured median gives 15%), and it binds too strongly in 21. That misses our mark of 10%.", "A harder search from other starts, begun on another potential, was made for 7 random cases of this sort (1 slower one had not ended, and may do worse). It changed none of 27 barriers by over 0.03 eV, and 1 more had a value in only one of the searches. Rearranged structures are only met by chance, and it met one over 0.1 eV below the usual search's lowest in none of those cases.", "In 4 random cases at steps, one more layer with a finer k-mesh and more vacuum changed barriers by a mean of 0.02 eV (4% of their mean size) and at most 0.05 eV, and adsorption energies by a mean of 0.01 eV (1% or less of their mean size) and at most 0.01 eV. It changed one case's Ehrlich–Schwoebel barriers by more, from +0.09 to -0.06 eV by a hop, and from -0.07 to -0.16 by exchange. Wider terraces weren't tried. "], "meanings": "An adsorption energy is from the clean slab and the free atom, and is negative where the atom binds. The terrace's hop runs along the step, between the first and second rows behind the edge's own. A barrier for descending counts from the lowest site at the brink, or from the terrace's if the brink has none. An Ehrlich–Schwoebel barrier is the descent's saddle less that of the terrace's hop. In an exchange the adatom takes the place of an atom of the edge, and pushes it out to the step's foot. Exchange on the terrace and along the foot isn't covered, though on some (100) faces it is the terrace's easier move.", "doubts": ["Some of these results are doubtful; see the notes after them."], "energies_eV": {"barrier for hopping on the terrace": {"RPBE": 0.331, "r²SCAN+rVV10": 0.221}, "barrier for hopping along the step's foot": {"RPBE": 0.048, "r²SCAN+rVV10": 0.124}, "barrier for descending by a hop": {"RPBE": 0.781, "r²SCAN+rVV10": 0.621}, "Ehrlich–Schwoebel barrier, by a hop": {"RPBE": 0.639, "r²SCAN+rVV10": 0.613}, "barrier for descending by exchange": {"RPBE": 0.097, "r²SCAN+rVV10": 0.131}, "Ehrlich–Schwoebel barrier, by exchange": {"RPBE": -0.044, "r²SCAN+rVV10": 0.123}, "energy at the step's foot, from the terrace": {"RPBE": -0.426}, "adsorption energy at the step's foot": {"RPBE": -3.925, "r²SCAN+rVV10": -4.158}, "adsorption energy in the rearranged structure": {"RPBE": -4.109}}, "rates_per_second": {"about": "At 25, 100, 250 and 400 °C, for crossing one copy of that saddle from the site that its barrier counts from, by transition-state theory with no tunnelling or recrossing. Every method takes RPBE's prefactors, which treat the adatom alone, on a held slab, as a quantum harmonic oscillator. The prefactors haven't been checked against measurements, and an error of 0.1 eV in a barrier changes a rate 49-fold at 25 °C and 5.6-fold at 400 °C.", "hopping on the terrace": {"prefactor": "3.2e12, 3.2e12, 3.2e12, 3.2e12 (from vibrations of 3.2, 3.3 and 6.5 THz at the site, and 3.5 and 6.1 THz across the saddle)", "RPBE": "8.1e6, 1.1e8, 2.1e9, 1.1e10", "r²SCAN+rVV10": "5.9e8, 3.3e9, 2.4e10, 7.0e10"}, "hopping along the step's foot": {"prefactor": "1.2e12, 1.2e12, 1.2e12, 1.2e12 (from vibrations of 1.5, 3.0 and 4.9 THz at the site, and 4.3 and 4.6 THz across the saddle)", "RPBE": "1.8e11, 2.6e11, 4.0e11, 5.0e11", "r²SCAN+rVV10": "9.2e9, 2.4e10, 7.4e10, 1.4e11"}, "descending by a hop": {"prefactor": "4.5e12, 4.5e12, 4.4e12, 4.4e12 (from vibrations of 2.9, 3.3 and 6.2 THz at the site, and 3.2 and 4.3 THz across the saddle)", "RPBE": "2.8e-1, 1.3e2, 1.3e5, 6.3e6", "r²SCAN+rVV10": "1.4e2, 1.8e4, 4.6e6, 9.9e7"}, "descending by exchange": {"prefactor": "3.2e12, 3.2e12, 3.2e12, 3.2e12 (assumed to be that for hopping on the terrace, so these rates may be tenfold off or more)", "RPBE": "7.3e10, 1.6e11, 3.7e11, 5.9e11", "r²SCAN+rVV10": "2.0e10, 5.4e10, 1.7e11, 3.3e11"}}, "sites_and_saddles_in_RPBE": {"terrace site": {"nearest_neighbours_A": "2 Co at 2.21, 1 Co at 2.23", "distance_beyond_the_edge's_row_A": -3.58, "height_over_the_edge's_row_A": 1.67, "most_displaced_atom_of_the_slab": "Co, by 0.10 Å", "adatom's_Bader_charge_e": 0.38, "adatom's_Hirshfeld_moment_muB_along_the_top_layer's": -0.92, "change_in_the_work_function_eV": -0.57, "atoms_around_the_adatom_A": "Mo 0.00 0.00 0.00; Co -1.35 -0.45 -1.70; Co 1.35 -0.45 -1.70; Co 0.00 1.81 -1.29; Co 0.00 -2.52 -2.04; Co -2.51 1.71 -1.30; Co 2.51 1.71 -1.30; Co 0.00 0.67 -3.55; Co 2.53 -2.55 -2.09; Co -2.53 -2.55 -2.09; Co -3.78 -0.41 -1.71; Co 3.78 -0.41 -1.71; Co -1.27 3.84 -1.03; Co 1.27 3.84 -1.03"}, "saddle on the terrace": {"energy_over_the_terrace_site_eV": 0.331, "nearest_neighbours_A": "1 Co at 2.18, 1 Co at 2.19, 1 Co at 2.42", "distance_beyond_the_edge's_row_A": -3.05, "height_over_the_edge's_row_A": 1.7, "most_displaced_atom_of_the_slab": "Co, by 0.15 Å", "adatom's_Bader_charge_e": 0.36, "adatom's_Hirshfeld_moment_muB_along_the_top_layer's": -1.06, "change_in_the_work_function_eV": -0.57, "adatom's_rough_share_of_the_motion_along_the_path": 0.81, "atoms_around_the_adatom_A": "Mo 0.00 0.00 0.00; Co -0.46 -1.02 -1.87; Co 0.96 1.34 -1.44; Co -1.62 1.18 -1.34; Co 2.09 -0.91 -1.76; Co -0.39 3.31 -1.14; Co -2.91 -0.93 -1.81; Co 0.89 0.15 -3.68; Co 0.87 -3.05 -2.21; Co 3.40 1.22 -1.45; Co -1.65 0.16 -3.67; Co -0.38 2.32 -3.29; Co -1.65 -3.07 -2.22; Co 2.16 3.36 -1.15"}, "site at the brink": {"energy_over_the_terrace_site_eV": 0.189, "nearest_neighbours_A": "2 Co at 2.21, 1 Co at 2.26", "distance_beyond_the_edge's_row_A": -1.4, "height_over_the_edge's_row_A": 1.67, "most_displaced_atom_of_the_slab": "Co, by 0.10 Å", "adatom's_Bader_charge_e": 0.34, "adatom's_Hirshfeld_moment_muB_along_the_top_layer's": -1.05, "change_in_the_work_function_eV": -0.55, "atoms_around_the_adatom_A": "Mo 0.00 0.00 0.00; Co -1.35 -0.46 -1.69; Co 1.35 -0.46 -1.69; Co 0.00 1.76 -1.41; Co 0.00 -2.53 -2.05; Co -2.50 1.66 -1.37; Co 2.51 1.66 -1.37; Co 0.00 0.67 -3.57; Co -2.52 -2.56 -2.09; Co 2.53 -2.55 -2.09; Co -3.78 -0.41 -1.72; Co 3.79 -0.41 -1.72"}, "saddle of the descent by a hop": {"energy_over_the_terrace_site_eV": 0.97, "nearest_neighbours_A": "2 Co at 2.19", "distance_beyond_the_edge's_row_A": 0.87, "height_over_the_edge's_row_A": 1.47, "most_displaced_atom_of_the_slab": "Co, by 0.10 Å", "adatom's_Bader_charge_e": 0.35, "adatom's_Hirshfeld_moment_muB_along_the_top_layer's": -2.46, "change_in_the_work_function_eV": -0.5, "adatom's_rough_share_of_the_motion_along_the_path": 0.98, "atoms_around_the_adatom_A": "Mo 0.00 0.00 0.00; Co 1.36 -0.60 -1.60; Co -1.36 -0.60 -1.60; Co 0.00 -2.64 -1.89; Co 0.00 0.56 -3.32; Co 3.78 -0.59 -1.60; Co -3.78 -0.59 -1.60; Co 2.52 -2.71 -1.92; Co -2.52 -2.71 -1.92"}, "saddle of the descent by exchange": {"energy_over_the_terrace_site_eV": 0.286, "nearest_neighbours_A": "1 Co at 2.25, 2 Co at 2.26", "distance_beyond_the_edge's_row_A": -0.89, "height_over_the_edge's_row_A": 1.37, "most_displaced_atom_of_the_slab": "Co, by 0.81 Å", "adatom's_Bader_charge_e": 0.37, "adatom's_Hirshfeld_moment_muB_along_the_top_layer's": -1.03, "change_in_the_work_function_eV": -0.45, "adatom's_rough_share_of_the_motion_along_the_path": 0.29, "atoms_around_the_adatom_A": "Mo 0.00 0.00 0.00; Co 0.00 1.92 -1.16; Co 1.32 -1.06 -1.49; Co -1.33 -1.06 -1.49; Co 2.41 1.10 -1.19; Co -2.41 1.10 -1.19; Co 0.00 0.16 -3.22; Co 0.00 -3.13 -1.89; Co 1.32 2.31 -3.04; Co -1.32 2.31 -3.04; Co 3.77 -0.96 -1.51; Co -3.77 -0.96 -1.51; Co 2.52 0.11 -3.35; Co -2.52 0.11 -3.35"}, "site at the step's foot": {"energy_over_the_terrace_site_eV": -0.426, "nearest_neighbours_A": "2 Co at 2.38, 1 Co at 2.39, 1 Co at 2.47, 1 Co at 2.48", "distance_beyond_the_edge's_row_A": 2.2, "height_over_the_edge's_row_A": -0.08, "most_displaced_atom_of_the_slab": "Co, by 0.12 Å", "adatom's_Bader_charge_e": 0.38, "adatom's_Hirshfeld_moment_muB_along_the_top_layer's": -1.07, "change_in_the_work_function_eV": -0.21, "atoms_around_the_adatom_A": "Mo 0.00 0.00 0.00; Co -1.27 1.14 -1.67; Co 0.01 -1.03 -2.15; Co 1.29 1.13 -1.66; Co -1.24 -2.11 -0.28; Co 1.27 -2.11 -0.28; Co -2.51 -0.98 -2.00; Co 2.53 -0.99 -2.00; Co 0.01 3.26 -1.33; Co -1.26 0.05 -3.96; Co 0.01 2.18 -3.55; Co 1.28 0.05 -3.96; Co -1.24 -3.17 -2.44; Co 1.27 -3.17 -2.44"}, "saddle along the step's foot": {"energy_over_the_terrace_site_eV": -0.379, "nearest_neighbours_A": "1 Co at 2.24, 1 Co at 2.26, 1 Co at 2.41, 1 Co at 2.68", "distance_beyond_the_edge's_row_A": 2.08, "height_over_the_edge's_row_A": -0.11, "most_displaced_atom_of_the_slab": "Co, by 0.16 Å", "adatom's_Bader_charge_e": 0.4, "adatom's_Hirshfeld_moment_muB_along_the_top_layer's": -1.21, "change_in_the_work_function_eV": -0.22, "adatom's_rough_share_of_the_motion_along_the_path": 0.83, "atoms_around_the_adatom_A": "Mo 0.00 0.00 0.00; Co -0.40 1.36 -1.74; Co -0.38 -2.22 -0.23; Co 0.89 -0.91 -2.04; Co -1.64 -0.86 -1.93; Co 2.11 -1.95 -0.23; Co 2.10 1.20 -1.57; Co -2.87 -2.06 -0.20; Co -2.89 1.25 -1.65; Co 0.88 3.39 -1.30; Co -0.40 0.15 -3.92; Co -0.40 -3.10 -2.43; Co -1.65 3.39 -1.32; Co 3.40 -0.90 -1.99"}, "rearranged structure": {"energy_over_the_terrace_site_eV": -0.61, "nearest_neighbours_A": "1 Co at 2.44, 1 Co at 2.47, 1 Co at 2.51, 1 Co at 2.53, 1 Co at 2.59, 3 Co at 2.60", "distance_beyond_the_edge's_row_A": 0.15, "height_over_the_edge's_row_A": 0.03, "most_displaced_atom_of_the_slab": "Co, by 2.70 Å, with its neighbours 1 Co at 2.34, 1 Co at 2.40, 1 Co at 2.41, 1 Co at 2.49, 1 Mo at 2.60 Å", "adatom's_Bader_charge_e": 0.44, "adatom's_Hirshfeld_moment_muB_along_the_top_layer's": -1.05, "change_in_the_work_function_eV": -0.07, "atoms_around_the_adatom_A": "Mo 0.00 0.00 0.00; Co -1.24 1.03 -1.83; Co 0.05 -1.13 -2.19; Co 1.30 1.02 -1.88; Co -2.52 -0.15 -0.05; Co -1.23 -2.25 -0.37; Co 1.30 -2.22 -0.37; Co 2.60 -0.12 -0.02; Co 1.58 2.05 0.27; Co 0.04 3.12 -1.36; Co -2.47 -1.14 -2.19; Co 2.56 -1.14 -2.19"}}, "clean_surface": {"work_function_eV": {"RPBE": 4.58, "r²SCAN+rVV10": 4.95}, "largest_Hirshfeld_moment_of_an_atom_muB": {"RPBE": 1.91, "r²SCAN+rVV10": 1.96}}, "free_atom": {"moment_muB": {"RPBE": 6.0, "r²SCAN+rVV10": 6.0}}, "notes_on_the_results": {"doubts": ["The search met a structure in which the atom has gone beneath the surface, or displaced or reacted with its atoms, and which is 0.18 eV lower in RPBE. So any barriers are those of a metastable adatom. In RPBE that structure is the exchange's end."]}, "run_times": ["r²SCAN+rVV10 relaxation of a bulk metal in the DFT code (1 atoms): 13 s on 8 vCPUs (AMD EPYC).", "r²SCAN+rVV10 relaxation of a clean slab (96 atoms): 3,658 s on 16 vCPUs (Intel Xeon).", "RPBE relaxation of a bulk metal in the DFT code (1 atoms): 6 s on 8 vCPUs (AMD EPYC).", "RPBE relaxation of a clean slab, 2 runs (96 atoms): 119 to 541 s each on 16 vCPUs (Intel Xeon).", "search for sites and paths on the learned potential PET-OMat-S v1.0.0 (97 atoms): 272 s on 8 vCPUs (AMD EPYC).", "RPBE single points that steer the search in the DFT code, 8 runs (97 atoms): 512 to 1,922 s each on 16 vCPUs (AMD EPYC, AMD EPYC 9755, Intel Xeon, Intel Xeon 6975P-C).", "search for sites and paths on the learned potential PET-OMat-S v1.0.0, corrected to the DFT points so far, 9 runs (97 atoms): 205 to 513 s each on 8 vCPUs (AMD EPYC, Intel Xeon).", "RPBE points that settle a minimum, and its search for lower states, in the DFT code, 4 runs (97 atoms): 697 to 1,555 s each on 16 vCPUs (Intel Xeon, Intel Xeon 6975P-C).", "RPBE points that settle a saddle, and its search for lower states, in the DFT code, 3 runs (97 atoms): 1,199 to 1,342 s each on 16 vCPUs (Intel Xeon 6975P-C).", "RPBE points that settle a saddle, and its search for lower states, in the DFT code, 6 runs (97 atoms): 69 to 182 s each on one H100.", "RPBE points that settle a minimum, and its search for lower states, in the DFT code, 3 runs (97 atoms): 57 to 116 s each on one H100.", "RPBE single point of a clean slab, with the search for lower states, in the DFT code (96 atoms): 394 s on 16 vCPUs (AMD EPYC).", "RPBE states of a free atom in the DFT code (1 atoms): 9 s on 8 vCPUs (AMD EPYC).", "RPBE single points for the adatom's vibrations in the DFT code, 5 runs (97 atoms): 583 to 1,061 s each on 16 vCPUs (AMD EPYC, Intel Xeon).", "RPBE single points for the adatom's vibrations in the DFT code (97 atoms): 41 s on one H100.", "r²SCAN+rVV10 single point of a clean slab, with the search for lower states, in the DFT code (96 atoms): 2,078 s on 16 vCPUs (Intel Xeon).", "r²SCAN+rVV10 states of a free atom in the DFT code (1 atoms): 32 s on 8 vCPUs (AMD EPYC).", "r²SCAN+rVV10 points that settle a minimum, and its search for lower states, in the DFT code, 3 runs (97 atoms): 1,953 to 12,033 s each on 32 vCPUs (AMD EPYC, Intel Xeon).", "r²SCAN+rVV10 points that settle a saddle, and its search for lower states, in the DFT code, 2 runs (97 atoms): 5,803 to 6,782 s each on 32 vCPUs (AMD EPYC).", "r²SCAN+rVV10 points that settle a saddle, and its search for lower states, in the DFT code, 2 runs (97 atoms): 200 to 859 s each on one H100."]}